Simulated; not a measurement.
{"material": "monolayer GaTe on Td-MoTe₂", "family": "contacts to monolayer semiconductors", "design": {"channel": "GaTe", "contact": "Td-MoTe2", "face": null}, "system": "monolayer GaTe on Td-MoTe₂", "channel": "GaTe", "contact": "Td-MoTe₂", "contact_structure": "Td, of 1T′ sheets", "contact_face": "(001)", "method": "One unstrained sheet on a slab of the contact, relaxed in r²SCAN+rVV10 by our DFT code, with 0.1 eV of Gaussian smearing, from a structure that the learned potential PET-MAD had chosen and relaxed. The free sheet's HSE06 band edges, with spin–orbit shifts from r²SCAN in VASP, are placed by the electrostatic potential at the sheet's innermost atoms. The values are the cells' weighted mean.", "check_against_measurements": {"summary": "Against published spectra of 18 monolayers on clean conductors (such as those of Bruix et al.), hole barriers were 0.20 eV off (root mean square, and 0.64 at worst), and the change from one channel to another 0.13 eV off, while three monolayer transistors' electron barriers (Xing et al. and Liu et al.) were 0.16 to 0.63 eV under the calculated ones. The change from one contact to another is much less sure: in those spectra it was 0.23 eV off, no better than predicting no change (0.20), and in devices, mostly of thicker flakes that were calculated as one sheet, it was 0.34 eV off against 0.42, a gain that rests on one laboratory's series, with only 5 of 14 large calculated changes measured at half their size or more. One more measured contact gave no result, as its relaxation didn't settle. A later comparison, with one spectrum each of MoSSe, WSSe, PtTe₂, phosphorene, arsenene and PbI₂ (such as that of Sakano et al.), was worse: their hole barriers were 0.38 eV off (0.73 for phosphorene), and a change of channel 0.41 eV, against 0.73 for predicting none. Beyond those, only the dichalcogenides of Mo and W, PtSe₂, InSe and GaSe were compared. The other properties, the metallic compounds and most of the other contacts weren't.", "properties": {"electron barrier": {"bar": "missed, with an error of 0.23 eV in a change of contact in spectra, against 0.20 for predicting no change, though it met the bar in devices and, over all the spectra, for a change of channel", "least_change_taken_as_resolved": "0.45 eV"}, "hole barrier": {"bar": "missed, with an error of 0.23 eV in a change of contact in spectra, against 0.20 for predicting no change, though it met the bar in devices and, over all the spectra, for a change of channel", "least_change_taken_as_resolved": "0.45 eV"}}, "failed": {"a barrier's change between two contacts, against spectra": "an error in a change of 0.23 eV, against a bar of 0.40 and 0.20 for predicting no change, though it beat that against devices"}}, "limits": "This is an ideal, clean and static contact to an undoped sheet, unlike a metal that is evaporated straight onto one. The free sheet's edges are moved rigidly, which leaves out the contact's screening of the gap and the mixing of their states. Barriers read from transistors can be far lower. Only pure Fe, Co and Ni have spin, and no charge density wave is looked for, though a contact's free top layer can relax into one. The sheet can shift one thin slab's work function by up to about 0.3 eV.", "definitions": "The electron barrier is the sheet's conduction edge less the Fermi level, and the hole barrier the Fermi level less its valence edge. The spacing is between the two facing planes of atoms. The work of separation parts the two without letting either relax.", "free_sheet": {"structure": "GaSe type", "lattice_A": [4.064, 4.064], "ionisation_energy_eV": 5.626, "electron_affinity_eV": 3.504}, "values": {"electron_barrier_eV": 1.249, "hole_barrier_eV": 0.874, "work_function_of_slab_underside_eV": 4.821, "vacuum_level_change_on_adding_sheet_eV": -0.063, "rigid_work_of_separation_J_per_m2": 0.225, "spacing_between_outer_planes_A": 3.643}, "cells": [{"contact_thickness": "2 layers", "contact_strains": [0.0077, -0.0358], "area_A2": 42.91, "weight": 0.224, "values": {"electron_barrier_eV": 1.233, "hole_barrier_eV": 0.89, "work_function_of_slab_underside_eV": 4.798, "vacuum_level_change_on_adding_sheet_eV": -0.054, "rigid_work_of_separation_J_per_m2": 0.24, "spacing_between_outer_planes_A": 3.537}, "largest_force_eV_per_A": 0.026, "structure_from_learned_potential": {"cell_A": [[-0.0, 7.039, 0.0], [-6.096, -3.519, 0.0], [0.0, 0.0, 34.103]], "symbols": ["Ga", "Ga", "Te", "Te", "Ga", "Ga", "Te", "Te", "Ga", "Ga", "Te", "Te", "Te", "Te", "Te", "Te", "Mo", "Mo", "Mo", "Mo", "Te", "Te", "Te", "Te", "Te", "Te", "Te", "Te", "Mo", "Mo", "Mo", "Mo", "Te", "Te", "Te", "Te"], "positions_A": [[-6.341, 2.96, 25.826], [-6.339, 2.954, 23.403], [-6.34, 5.317, 27.08], [-6.337, 5.309, 22.163], [-2.285, 2.974, 25.821], [-2.286, 2.975, 23.396], [-2.277, 5.314, 27.102], [-2.269, 5.316, 22.121], [-4.3, 6.494, 25.821], [-4.297, 6.494, 23.396], [-4.307, 8.834, 27.103], [-4.31, 8.834, 22.12], [-0.212, -0.004, 18.601], [-0.207, 3.535, 18.605], [-3.255, 5.277, 18.04], [-3.236, 1.762, 18.055], [-0.837, 5.277, 16.622], [-0.827, 1.768, 16.635], [-4.722, 3.498, 16.416], [-4.72, 0.015, 16.418], [-2.308, 0.007, 15.004], [-2.311, 3.511, 15.0], [-5.345, 1.758, 14.43], [-5.333, -1.76, 14.452], [-1.768, 5.279, 11.161], [-1.768, 1.76, 11.161], [-4.845, 3.519, 10.598], [-4.845, 0.0, 10.598], [-1.144, 0.0, 9.182], [-1.144, 3.519, 9.182], [-3.337, -1.76, 8.976], [-3.337, 1.76, 8.976], [-5.73, 1.76, 7.545], [-5.73, -1.76, 7.545], [-2.722, 0.0, 7.0], [-2.722, 3.519, 7.0]]}, "structure_after_dft": {"cell_A": [[-0.0, 7.039, 0.0], [-6.096, -3.519, 0.0], [0.0, 0.0, 34.103]], "symbols": ["Ga", "Ga", "Te", "Te", "Ga", "Ga", "Te", "Te", "Ga", "Ga", "Te", "Te", "Te", "Te", "Te", "Te", "Mo", "Mo", "Mo", "Mo", "Te", "Te", "Te", "Te", "Te", "Te", "Te", "Te", "Mo", "Mo", "Mo", "Mo", "Te", "Te", "Te", "Te"], "positions_A": [[-6.336, 2.942, 25.734], [-6.336, 2.933, 23.31], [-6.334, 5.304, 26.966], [-6.34, 5.295, 22.082], [-2.283, 2.963, 25.728], [-2.287, 2.968, 23.302], [-2.274, 5.301, 27.002], [-2.264, 5.302, 22.016], [-4.291, 6.479, 25.723], [-4.286, 6.483, 23.294], [-4.302, 8.818, 26.997], [-4.305, 8.824, 22.023], [-0.046, -0.005, 18.502], [-0.043, 3.531, 18.504], [-3.055, 5.281, 17.925], [-3.044, 1.764, 17.932], [-0.639, 5.281, 16.536], [-0.631, 1.765, 16.548], [-4.538, 3.52, 16.328], [-4.536, 0.011, 16.329], [-2.122, 0.01, 14.953], [-2.124, 3.521, 14.952], [-5.13, 1.765, 14.363], [-5.127, -1.753, 14.368], [-1.768, 5.279, 11.326], [-1.768, 1.76, 11.326], [-4.845, 3.519, 10.733], [-4.845, 0.0, 10.733], [-1.144, 0.0, 9.365], [-1.144, 3.519, 9.365], [-3.337, -1.76, 9.143], [-3.337, 1.76, 9.143], [-5.73, 1.76, 7.76], [-5.73, -1.76, 7.76], [-2.722, 0.0, 7.186], [-2.722, 3.519, 7.186]]}}, {"contact_thickness": "2 layers", "contact_strains": [0.0262, -0.0181], "area_A2": 200.23, "weight": 0.776, "values": {"electron_barrier_eV": 1.253, "hole_barrier_eV": 0.869, "work_function_of_slab_underside_eV": 4.828, "vacuum_level_change_on_adding_sheet_eV": -0.065, "rigid_work_of_separation_J_per_m2": 0.22, "spacing_between_outer_planes_A": 3.674}, "largest_force_eV_per_A": 0.039, "structure_from_learned_potential": {"cell_A": [[-2.032, 10.558, 0.0], [-18.287, -3.519, 0.0], [0.0, 0.0, 33.832]], "symbols": ["Ga", "Ga", "Te", "Te", "Ga", "Ga", "Te", "Te", "Ga", "Ga", "Te", "Te", "Ga", "Ga", "Te", "Te", "Ga", "Ga", "Te", "Te", "Ga", "Ga", "Te", "Te", "Ga", "Ga", "Te", "Te", "Ga", "Ga", "Te", "Te", "Ga", "Ga", "Te", "Te", "Ga", "Ga", "Te", "Te", "Ga", "Ga", "Te", "Te", "Ga", "Ga", "Te", "Te", "Ga", "Ga", "Te", "Te", "Ga", "Ga", "Te", "Te", "Te", "Te", "Te", "Te", "Te", "Te", "Te", "Te", "Te", "Te", "Te", "Te", "Te", "Te", "Te", "Te", "Te", "Te", "Mo", "Mo", "Mo", "Mo", "Mo", "Mo", "Mo", "Mo", "Mo", "Mo", "Mo", "Mo", "Mo", "Mo", "Mo", "Mo", "Mo", "Mo", "Te", "Te", "Te", "Te", "Te", "Te", "Te", "Te", "Te", "Te", "Te", "Te", "Te", "Te", "Te", "Te", "Te", "Te", "Te", "Te", "Te", "Te", "Te", "Te", "Te", "Te", "Te", "Te", "Te", "Te", "Te", "Te", "Te", "Te", "Te", "Te", "Mo", "Mo", "Mo", "Mo", "Mo", "Mo", "Mo", "Mo", "Mo", "Mo", "Mo", "Mo", "Mo", "Mo", "Mo", "Mo", "Mo", "Mo", "Te", "Te", "Te", "Te", "Te", "Te", "Te", "Te", "Te", "Te", "Te", "Te", "Te", "Te", "Te", "Te", "Te", "Te"], "positions_A": [[-34.641, 2.686, 25.529], [-34.646, 2.698, 23.107], [-34.629, 5.029, 26.803], [-34.631, 5.037, 21.827], [-36.654, 6.209, 25.523], [-36.647, 6.226, 23.099], [-36.669, 8.548, 26.801], [-36.64, 8.537, 21.774], [-30.545, 2.678, 25.528], [-30.538, 2.675, 23.1], [-30.563, 5.016, 26.818], [-30.549, 5.009, 21.811], [-32.588, 6.183, 25.521], [-32.58, 6.175, 23.094], [-32.595, 8.537, 26.786], [-32.557, 8.555, 21.899], [-34.637, 9.708, 25.52], [-34.641, 9.707, 23.096], [-34.627, 12.064, 26.777], [-34.636, 12.077, 21.882], [-26.496, 2.647, 25.525], [-26.497, 2.629, 23.1], [-26.477, 5.008, 26.775], [-26.493, 4.982, 21.872], [-28.533, 6.179, 25.54], [-28.536, 6.167, 23.116], [-28.511, 8.532, 26.804], [-28.54, 8.512, 21.863], [-30.545, 9.726, 25.558], [-30.535, 9.732, 23.14], [-30.557, 12.066, 26.832], [-30.56, 12.041, 21.809], [-22.434, 2.675, 25.505], [-22.433, 2.675, 23.08], [-22.426, 5.018, 26.778], [-22.421, 5.014, 21.795], [-24.451, 6.195, 25.499], [-24.447, 6.193, 23.072], [-24.458, 8.53, 26.792], [-24.471, 8.523, 21.77], [-26.486, 9.7, 25.509], [-26.481, 9.684, 23.082], [-26.483, 12.045, 26.788], [-26.485, 12.036, 21.826], [-18.36, 2.675, 25.482], [-18.353, 2.676, 23.049], [-18.378, 5.01, 26.784], [-18.356, 5.032, 21.796], [-20.397, 6.186, 25.495], [-20.395, 6.186, 23.069], [-20.405, 8.536, 26.764], [-20.385, 8.555, 21.847], [-22.445, 9.703, 25.495], [-22.455, 9.699, 23.069], [-22.425, 12.056, 26.755], [-22.438, 12.051, 21.82], [-13.698, 4.642, 18.117], [-7.829, 5.738, 18.366], [-1.676, 6.977, 18.328], [-13.256, 1.005, 18.345], [-7.053, 2.316, 18.291], [-0.884, 3.469, 18.201], [-12.487, -2.422, 18.31], [-6.302, -1.175, 18.143], [-0.35, -0.172, 18.379], [-11.103, 7.059, 17.63], [-5.103, 8.036, 17.768], [-17.219, 5.79, 17.711], [-10.498, 3.333, 17.769], [-4.379, 4.641, 17.73], [-16.525, 2.351, 17.611], [-9.786, -0.05, 17.716], [-3.655, 1.173, 17.593], [-15.919, -1.352, 17.776], [-13.562, 6.705, 16.271], [-7.492, 7.467, 16.36], [-19.671, 5.317, 16.371], [-12.882, 2.727, 16.336], [-6.815, 4.18, 16.353], [-18.995, 1.978, 16.312], [-12.227, -0.551, 16.358], [-6.122, 0.832, 16.26], [-18.321, -1.934, 16.387], [-15.383, 4.484, 16.069], [-9.36, 5.337, 16.184], [-3.237, 6.652, 16.13], [-14.776, 0.639, 16.166], [-8.649, 1.957, 16.115], [-2.54, 3.348, 16.106], [-14.07, -2.746, 16.125], [-7.957, -1.349, 16.072], [-1.893, -0.547, 16.19], [-11.822, 4.949, 14.868], [-5.668, 6.176, 14.766], [-17.819, 3.934, 14.751], [-11.076, 1.449, 14.752], [-4.948, 2.798, 14.728], [-17.247, 0.257, 14.885], [-10.371, -1.913, 14.717], [-4.359, -0.908, 14.869], [-16.505, -3.228, 14.784], [-15.115, 6.262, 14.096], [-9.153, 7.335, 14.265], [-2.964, 8.525, 14.177], [-14.556, 2.627, 14.244], [-8.401, 3.837, 14.171], [-2.235, 5.102, 14.115], [-13.813, -0.874, 14.169], [-7.663, 0.411, 14.083], [-1.696, 1.472, 14.292], [-12.117, 6.792, 11.113], [-6.022, 7.966, 11.113], [-18.213, 5.619, 11.113], [-11.44, 3.273, 11.113], [-5.344, 4.446, 11.113], [-17.536, 2.1, 11.113], [-10.763, -0.246, 11.113], [-4.667, 0.927, 11.113], [-16.858, -1.42, 11.113], [-14.797, 4.452, 10.503], [-8.701, 5.625, 10.503], [-2.605, 6.798, 10.503], [-14.12, 0.932, 10.503], [-8.024, 2.106, 10.503], [-1.928, 3.279, 10.503], [-13.442, -2.587, 10.503], [-7.346, -1.414, 10.503], [-1.251, -0.241, 10.503], [-12.402, 4.913, 9.162], [-6.306, 6.086, 9.162], [-18.498, 3.74, 9.162], [-11.725, 1.393, 9.162], [-5.629, 2.566, 9.162], [-17.821, 0.22, 9.162], [-11.048, -2.126, 9.162], [-4.952, -0.953, 9.162], [-17.144, -3.299, 9.162], [-10.548, 7.094, 8.948], [-4.452, 8.268, 8.948], [-16.644, 5.921, 8.948], [-9.871, 3.575, 8.948], [-3.775, 4.748, 8.948], [-15.966, 2.402, 8.948], [-9.193, 0.056, 8.948], [-3.098, 1.229, 8.948], [-15.289, -1.118, 8.948], [-14.251, 6.382, 7.577], [-8.155, 7.555, 7.577], [-2.059, 8.728, 7.577], [-13.574, 2.862, 7.577], [-7.478, 4.036, 7.577], [-1.382, 5.209, 7.577], [-12.896, -0.657, 7.577], [-6.8, 0.516, 7.577], [-0.705, 1.689, 7.577], [-10.824, 5.216, 7.0], [-4.728, 6.39, 7.0], [-16.92, 4.043, 7.0], [-10.147, 1.697, 7.0], [-4.051, 2.87, 7.0], [-16.243, 0.524, 7.0], [-9.47, -1.822, 7.0], [-3.374, -0.649, 7.0], [-15.565, -2.996, 7.0]]}, "structure_after_dft": {"cell_A": [[-2.032, 10.558, 0.0], [-18.287, -3.519, 0.0], [0.0, 0.0, 33.832]], "symbols": ["Ga", "Ga", "Te", "Te", "Ga", "Ga", "Te", "Te", "Ga", "Ga", "Te", "Te", "Ga", "Ga", "Te", "Te", "Ga", "Ga", "Te", "Te", "Ga", "Ga", "Te", "Te", "Ga", "Ga", "Te", "Te", "Ga", "Ga", "Te", "Te", "Ga", "Ga", "Te", "Te", "Ga", "Ga", "Te", "Te", "Ga", "Ga", "Te", "Te", "Ga", "Ga", "Te", "Te", "Ga", "Ga", "Te", "Te", "Ga", "Ga", "Te", "Te", "Te", "Te", "Te", "Te", "Te", "Te", "Te", "Te", "Te", "Te", "Te", "Te", "Te", "Te", "Te", "Te", "Te", "Te", "Mo", "Mo", "Mo", "Mo", "Mo", "Mo", "Mo", "Mo", "Mo", "Mo", "Mo", "Mo", "Mo", "Mo", "Mo", "Mo", "Mo", "Mo", "Te", "Te", "Te", "Te", "Te", "Te", "Te", "Te", "Te", "Te", "Te", "Te", "Te", "Te", "Te", "Te", "Te", "Te", "Te", "Te", "Te", "Te", "Te", "Te", "Te", "Te", "Te", "Te", "Te", "Te", "Te", "Te", "Te", "Te", "Te", "Te", "Mo", "Mo", "Mo", "Mo", "Mo", "Mo", "Mo", "Mo", "Mo", "Mo", "Mo", "Mo", "Mo", "Mo", "Mo", "Mo", "Mo", "Mo", "Te", "Te", "Te", "Te", "Te", "Te", "Te", "Te", "Te", "Te", "Te", "Te", "Te", "Te", "Te", "Te", "Te", "Te"], "positions_A": [[-34.644, 2.688, 25.556], [-34.654, 2.7, 23.134], [-34.629, 5.03, 26.818], [-34.63, 5.03, 21.843], [-36.65, 6.206, 25.542], [-36.645, 6.216, 23.116], [-36.672, 8.542, 26.816], [-36.645, 8.54, 21.812], [-30.536, 2.679, 25.562], [-30.528, 2.682, 23.134], [-30.563, 5.016, 26.838], [-30.551, 5.01, 21.834], [-32.586, 6.177, 25.549], [-32.582, 6.171, 23.118], [-32.591, 8.531, 26.801], [-32.568, 8.55, 21.915], [-34.636, 9.701, 25.556], [-34.64, 9.699, 23.133], [-34.627, 12.064, 26.786], [-34.632, 12.076, 21.938], [-26.496, 2.639, 25.56], [-26.497, 2.619, 23.135], [-26.48, 5.007, 26.783], [-26.49, 4.982, 21.926], [-28.538, 6.181, 25.565], [-28.543, 6.173, 23.141], [-28.514, 8.532, 26.818], [-28.541, 8.517, 21.884], [-30.548, 9.725, 25.578], [-30.542, 9.732, 23.156], [-30.558, 12.059, 26.855], [-30.561, 12.046, 21.833], [-22.435, 2.675, 25.524], [-22.436, 2.68, 23.096], [-22.422, 5.014, 26.794], [-22.43, 5.018, 21.812], [-24.446, 6.194, 25.535], [-24.439, 6.195, 23.109], [-24.455, 8.532, 26.808], [-24.473, 8.526, 21.814], [-26.486, 9.699, 25.542], [-26.486, 9.689, 23.113], [-26.478, 12.045, 26.804], [-26.492, 12.034, 21.848], [-18.359, 2.677, 25.512], [-18.357, 2.679, 23.08], [-18.38, 5.011, 26.799], [-18.357, 5.031, 21.817], [-20.398, 6.184, 25.516], [-20.399, 6.182, 23.086], [-20.403, 8.534, 26.77], [-20.389, 8.553, 21.863], [-22.442, 9.705, 25.52], [-22.449, 9.706, 23.093], [-22.427, 12.057, 26.765], [-22.438, 12.058, 21.842], [-13.81, 4.623, 18.15], [-7.758, 5.819, 18.188], [-1.641, 6.987, 18.21], [-13.173, 1.11, 18.157], [-7.044, 2.304, 18.179], [-0.956, 3.458, 18.21], [-12.465, -2.409, 18.173], [-6.39, -1.206, 18.166], [-0.285, -0.072, 18.203], [-11.159, 6.977, 17.59], [-5.076, 8.15, 17.613], [-17.241, 5.799, 17.606], [-10.485, 3.447, 17.595], [-4.39, 4.635, 17.627], [-16.569, 2.289, 17.598], [-9.805, -0.06, 17.598], [-3.71, 1.109, 17.607], [-15.896, -1.236, 17.61], [-13.576, 6.509, 16.23], [-7.489, 7.687, 16.251], [-19.67, 5.33, 16.264], [-12.898, 2.98, 16.22], [-6.803, 4.176, 16.253], [-18.999, 1.822, 16.274], [-12.224, -0.534, 16.236], [-6.122, 0.662, 16.236], [-18.322, -1.708, 16.272], [-15.422, 4.324, 16.009], [-9.332, 5.499, 16.022], [-3.236, 6.68, 16.049], [-14.755, 0.808, 16.008], [-8.646, 1.984, 16.023], [-2.554, 3.162, 16.05], [-14.072, -2.71, 16.024], [-7.975, -1.525, 16.014], [-1.877, -0.369, 16.042], [-11.742, 5.037, 14.682], [-5.65, 6.218, 14.711], [-17.853, 3.858, 14.708], [-11.063, 1.512, 14.689], [-4.965, 2.708, 14.706], [-17.185, 0.339, 14.712], [-10.392, -2.001, 14.69], [-4.295, -0.825, 14.704], [-16.498, -3.178, 14.715], [-15.176, 6.205, 14.077], [-9.067, 7.379, 14.085], [-2.975, 8.548, 14.104], [-14.496, 2.68, 14.065], [-8.384, 3.861, 14.087], [-2.298, 5.036, 14.112], [-13.818, -0.842, 14.078], [-7.71, 0.346, 14.077], [-1.622, 1.514, 14.109], [-12.117, 6.792, 11.169], [-6.022, 7.966, 11.169], [-18.213, 5.619, 11.169], [-11.44, 3.273, 11.169], [-5.344, 4.446, 11.169], [-17.536, 2.1, 11.169], [-10.763, -0.246, 11.169], [-4.667, 0.927, 11.169], [-16.858, -1.42, 11.169], [-14.797, 4.452, 10.557], [-8.701, 5.625, 10.557], [-2.605, 6.798, 10.557], [-14.12, 0.932, 10.557], [-8.024, 2.106, 10.557], [-1.928, 3.279, 10.557], [-13.442, -2.587, 10.557], [-7.346, -1.414, 10.557], [-1.251, -0.241, 10.557], [-12.402, 4.913, 9.233], [-6.306, 6.086, 9.233], [-18.498, 3.74, 9.233], [-11.725, 1.393, 9.233], [-5.629, 2.566, 9.233], [-17.821, 0.22, 9.233], [-11.048, -2.126, 9.233], [-4.952, -0.953, 9.233], [-17.144, -3.299, 9.233], [-10.548, 7.094, 9.007], [-4.452, 8.268, 9.007], [-16.644, 5.921, 9.007], [-9.871, 3.575, 9.007], [-3.775, 4.748, 9.007], [-15.966, 2.402, 9.007], [-9.193, 0.056, 9.007], [-3.098, 1.229, 9.007], [-15.289, -1.118, 9.007], [-14.251, 6.382, 7.655], [-8.155, 7.555, 7.655], [-2.059, 8.728, 7.655], [-13.574, 2.862, 7.655], [-7.478, 4.036, 7.655], [-1.382, 5.209, 7.655], [-12.896, -0.657, 7.655], [-6.8, 0.516, 7.655], [-0.705, 1.689, 7.655], [-10.824, 5.216, 7.074], [-4.728, 6.39, 7.074], [-16.92, 4.043, 7.074], [-10.147, 1.697, 7.074], [-4.051, 2.87, 7.074], [-16.243, 0.524, 7.074], [-9.47, -1.822, 7.074], [-3.374, -0.649, 7.074], [-15.565, -2.996, 7.074]]}}], "run_times": ["starting structure from the learned potential PET-MAD, 2 runs (36 to 164 atoms): 24 to 67 s each on 16 vCPUs (Intel Xeon).", "r²SCAN+rVV10 relaxation in our DFT code (36 atoms): 579 s on 16 vCPUs (AMD EPYC).", "r²SCAN+rVV10 single point in our DFT code (36 atoms): 126 s on 16 vCPUs (AMD EPYC).", "r²SCAN+rVV10 single points on the whole and its two parts in our DFT code (36 atoms): 88 s on 16 vCPUs (AMD EPYC).", "r²SCAN+rVV10 relaxation in our DFT code (164 atoms): 5,643 s on 60 vCPUs (AMD EPYC).", "r²SCAN+rVV10 single point in our DFT code (164 atoms): 360 s on 60 vCPUs (AMD EPYC).", "r²SCAN+rVV10 single points on the whole and its two parts in our DFT code (164 atoms): 515 s on 60 vCPUs (AMD EPYC)."]}